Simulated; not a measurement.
{"formula": "CCl3F", "space_group": "Pbca", "property": "orbital make-up of the electronic states", "method": {"name": "r²SCAN+rVV10, with Löwdin's projections of the states", "program": "our DFT code", "known_error": "In our tests on 61 crystals, our DFT code and VASP agreed within 0.05 eV on a centre and 1 point on a share nine times in ten, but another choice of orbitals often changes a share by 10 to 60% of itself, and typically moves a centre by 0.1 eV, or by 0.3 for an early metal's d and 0.7 for a metal's p."}, "notes": ["Our DFT code projects the states on free atoms' orbitals, made orthogonal by Löwdin's method, and our own script averages over energy, so counts and shares are approximate.", "A shell's centre is the mean energy of the middle 80% of its filled states, over all its element's atoms, and its marks are the means around their 10% and 90% points. Its count includes its share of the bonds, so a formally empty shell has one too.", "What a shell has below the lowest energy that is counted, as in the 2s bands of N, O and F, is left out, so its count can be short.", "Energies are from the valence-band top, and states are counted down to −12 eV. A shell may have gaps between its marks, so its centre is a mean and needn't be a level. Weight in a distant band can pull a mark far out, and the centre too.", "The shares of the highest filled and the lowest empty state are means over any states that are degenerate with them. Those within 0.3 eV can differ, since a flatter band nearby can outweigh that state.", "The remaining notes are on the crystal's structure and ground state.", "In a crystal of molecules, the gap in r²SCAN+rVV10 was typically 35 to 45% narrower than by G₀W₀ in our tests."], "caution": "Some of these results are doubtful; see the notes after them.", "structure": {"cell": {"a": 5.91, "b": 9.607, "c": 14.97}, "sites": [["C", "8c", 0.1069, 0.0838, 0.1436], ["Cl", "8c", 0.0274, 0.0754, 0.8307], ["Cl", "8c", 0.0624, 0.6842, 0.4298], ["Cl", "8c", 0.1241, 0.5542, 0.0957], ["F", "8c", 0.1353, 0.156, 0.2194]], "relaxed_in": "r²SCAN+rVV10", "starting_structure": "a calculated one from the Materials Project"}, "values": {"filled_shells": {"C 2p": {"electrons_per_atom": 1.6, "centre_eV": -6.18, "lower_mark_eV": -6.9, "upper_mark_eV": -3.4}, "Cl 3p": {"electrons_per_atom": 5.0, "centre_eV": -1.72, "lower_mark_eV": -5.7, "upper_mark_eV": -0.3}, "F 2p": {"electrons_per_atom": 5.3, "centre_eV": -5.09, "lower_mark_eV": -9.0, "upper_mark_eV": -2.6}}, "shares_within_0.3_eV_of_the_valence_band_top_percent": {"Cl 3p": 99}, "shares_within_0.3_eV_of_the_conduction_band_bottom_percent": {"Cl 3p": 48, "C 2p": 9, "F 2p": 1, "the rest": 43}, "shares_of_the_highest_filled_state_percent": {"Cl 3p": 100}, "shares_of_the_lowest_empty_state_percent": {"Cl 3p": 47, "C 2p": 9, "F 2p": 1, "the rest": 44}}, "ground_state": {"method": "r²SCAN+rVV10", "program": "our DFT code", "energy_above_hull_meV_per_atom": 20, "magnetic_order": "none"}, "notes_on_the_results": {"notes": ["The rest of the states lies in shells that aren't named, such as most elements' outer s, or in no orbital, as between the atoms. At the conduction-band bottom it is so large that the named shells are a poor description."]}, "run_times": {"this_property": ["Our DFT code, r²SCAN+rVV10 single point with density of states (40 atoms, 45 k-points, 240-point k-mesh for the density of states): 2.1 min on 16 vCPUs (Intel Xeon)."]}}